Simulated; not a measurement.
{"formula": "Tl4SiS4", "space_group": "Cc", "property": "effective masses", "method": {"name": "r²SCAN+rVV10 without spin–orbit coupling or phonons, as the bare bands' conductivity masses, averaged over each edge's carriers at 300 K", "program": "The DFT code and BoltzTraP2 26.3.1", "known_error": "Without spin–orbit coupling, masses in compounds of Tl, Pb, Bi, Po or At can be far off, and in our tests on two lead chalcogenides were about four times the measured ones or more."}, "notes": ["A carrier's mass is the harmonic mean over directions.", "The distance to the next band is the least at one k-point, among the states within 0.1 eV of the edge.", "Spin–orbit coupling on its heavy atoms can change the masses markedly.", "Coordinates of k are in the reciprocal axes of the conventional cell.", "The remaining notes are on the crystal's structure and ground state.", "The gap in r²SCAN+rVV10 is typically 20 to 30% too narrow, by our tests.", "With spin–orbit coupling a gap in r²SCAN+rVV10 is usually too narrow, so it needn't be nearer the real one than the gap without."], "values": {"electron_mass_mₑ": 0.79, "electron_masses_by_direction_mₑ": {"along b": 0.59, "at 12° from [101]": 0.68, "at 18° from [10−1]": 1.6}, "electron_density_of_states_mass_mₑ": 1.6, "effective_density_of_conduction_states_at_300_K_per_cm3": 5e+19, "conduction_bottom_at": "near k = (0.26, 0, −0.12)", "distance_to_the_next_conduction_band_eV": 0.0, "hole_mass_mₑ": 1.5, "hole_masses_by_direction_mₑ": {"at 6° from the normal to the ab plane": 0.74, "along b": 2.8, "at 6° from a": 3.9}, "hole_density_of_states_mass_mₑ": 1.7, "effective_density_of_valence_states_at_300_K_per_cm3": 5.6e+19, "valence_top_at": "zone-boundary point k = (1, 0, 0)", "distance_to_the_next_valence_band_eV": 0.22}, "structure": {"cell": {"a": 12.526, "b": 11.184, "c": 7.513, "beta": 112.79}, "sites": [["Tl", "4a", 0, -0.0022, 0], ["Tl", "4a", 0.0902, 0.2909, 0.4738], ["Tl", "4a", 0.1625, 0.374, 0.9953], ["Tl", "4a", 0.2967, 0.1133, 0.9042], ["Si", "4a", 0.3731, 0.2102, 0.4487], ["S", "4a", 0.2066, 0.1475, 0.2644], ["S", "4a", 0.3523, 0.3484, 0.6271], ["S", "4a", 0.456, 0.2779, 0.2709], ["S", "4a", 0.4693, 0.0641, 0.6211]], "relaxed_in": "r²SCAN+rVV10", "starting_structure": "a calculated one from the Materials Project"}, "ground_state": {"method": "r²SCAN+rVV10", "program": "dft", "energy_above_hull_meV_per_atom": 0, "magnetic_order": "none"}, "run_times": {"this_property": ["r²SCAN+rVV10 single point with band energies, 6 runs (18 atoms, 24 k-points): from 18 s (bands at 39 k-points) to 75 s (bands at 277 k-points) on 16 vCPUs (AMD EPYC), summing to 5.2 min.", "r²SCAN+rVV10 single point with band energies (18 atoms, 24 k-points, bands at 1 k-point): 15 s on 4 vCPUs (AMD EPYC).", "BoltzTraP2, band interpolation and Boltzmann transport (18 atoms, 7 bands, 703 irreducible k-points): 19 s on 4 vCPUs (AMD EPYC).", "Together these used 85 vCPU-minutes."]}}